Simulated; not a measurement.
{"formula": "Na2UNpN4", "space_group": "P2/m", "property": "a calculation that gave no result", "of": {"calculation": "an absorption spectrum", "settings": {"gap": "HSE06", "wavelength": 589, "thickness": 500}}, "method": {"name": "an absorption spectrum, for the crystal as relaxed in r²SCAN", "program": "dft"}, "notes": ["The remaining notes are on the crystal's structure and ground state.", "A partly filled 5f shell has several states in r²SCAN, and a calculation can end in one that is up to 0.1 eV per atom above the lowest, with another gap and another ranking of the magnetic orders. In our tests against measurement, r²SCAN bound U₂N₃ too strongly, by 0.12 to 0.15 eV per atom, though it had UN's formation energy right.", "The ground state's moments on uranium and neptunium are the spins alone, without the orbital moments that spin–orbit coupling brings. The real moments on uranium and neptunium, and their order, may be quite different, or they may vanish.", "With spin–orbit coupling a gap in r²SCAN is usually too narrow, so it needn't be nearer the real one than the gap without.", "r²SCAN can choose the wrong magnetic order, or give one to a crystal that really has none."], "caution": "The crystal's structure or ground state is in some doubt; see the notes after the results.", "structure": {"cell": {"a": 5.975, "b": 3.487, "c": 6.119, "beta": 110.55}, "sites": [["Na", "1a", 0, 0, 0], ["Na", "1f", 0, 0.5, 0.5], ["U", "1e", 0.5, 0.5, 0], ["Np", "1g", 0.5, 0, 0.5], ["N", "2m", 0.3136, 0, 0.7825], ["N", "2n", 0.3204, 0.5, 0.264]], "relaxed_in": "r²SCAN", "starting_structure": "a calculated one from the Alexandria database"}, "ground_state": {"method": "r²SCAN", "program": "dft", "energy_above_hull_meV_per_atom": 1, "magnetic_order": "antiferromagnetic"}, "notes_on_the_results": {"notes": ["The electrons settled in another state when the spectrum was calculated.", "The remaining notes are on the crystal's structure and ground state.", "In r²SCAN, a gap as narrow as this crystal's is often half the real one, or less."]}, "run_times": {"this_calculation": ["r²SCAN single point with independent-particle optics (16 atoms, 168 k-points, 1 k-point for the optics, 67 empty bands, spin-polarised): 2.1 min on 16 vCPUs (AMD EPYC)."]}}